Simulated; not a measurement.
{"formula": "YN", "space_group": "Fm-3m", "property": "the gap and the moments in HISS, a hybrid with two range separations", "method": {"name": "a middle-range hybrid, starting from the crystal as relaxed in r²SCAN", "program": "dft", "run_in": "HISS", "in_general": "HISS has exact exchange only at middle range (Lucero et al., 2012). Spin–orbit coupling and zero-point motion are left out. Allowing for those, in our tests it usually beat HSE06 in main-group semiconductors above 1.5 eV (tetrahedral ones mostly within 0.3), copper and silver halides, and wide-gap ionic crystals, though there it stays too narrow. Narrower gaps were too wide, and transition-metal oxides' by up to 3 eV. The DFT code gives the levels and the moments, and our own scripts find the band edges among them.", "caveats": ["The authors of HISS fitted its three parameters partly to the band gaps of a small set of solids, and this crystal may have been among them."]}, "notes": ["The DFT code calculated the crystal as relaxed in r²SCAN, with no atom moved, in HISS, which has exact exchange only at middle range, on PBE: at most 36%, where two electrons are 0.8 Å apart, and none where they meet or are far apart."], "values": {"band_gap_by_HISS_in_eV": 1.63, "excess_of_the_least_direct_gap_over_the_band_gap_by_HISS_in_eV": 0.5}, "structure": {"cell": {"a": 4.896}, "sites": [["Y", "4a", 0, 0, 0], ["N", "4b", 0.5, 0.5, 0.5]], "relaxed_in": "r²SCAN", "starting_structure": "a measured one from the Crystallography Open Database"}, "notes_on_the_results": {"notes": ["Band gap (HISS): 1.63 eV, indirect, from Γ to X. The least direct gap is 2.14 eV, at X. r²SCAN's own gap is 0.58 eV, and its least direct gap is 0.98 eV."]}, "run_times": {"this_calculation": ["HISS single point (2 atoms, 8×8×8 k-mesh): 8 s on 16 vCPUs (Intel Xeon)."]}}